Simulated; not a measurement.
{"material": "amorphous Ge₄₄Si₂₂Se₃₄", "nominal_atomic_percent": {"Ge": 44.0, "Se": 34.0, "Si": 22.0}, "how_its_cells_were_made": "A learned potential (a NEP) cooled 6 melts of about 100 atoms (starting temperature 1200 K) at 0.7 K/ps, under 0.3 GPa, and another, PET-MAD, annealed them. VASP, in r²SCAN+rVV10 without spin, then relaxed each glass's atoms and volume at 0 K. The melts were cooled under a load, which was chosen to bring six trial glasses near their measured densities. So fast a quench leaves more disorder than a real glass has, and the composition may really crystallise or unmix.", "cell": "Number 5 of 6. One cell's values scatter about the glass's.", "atoms_in_the_cell": {"Ge": 44, "Se": 34, "Si": 22}, "structure": {"method": "A learned potential's quench, last relaxed in r²SCAN+rVV10 by our DFT code.", "cubic_cell_side_angstrom": 13.459, "positions_angstrom": {"Ge": [[6.13, 8.54, 2.3], [2.35, 10.71, 1.01], [10.76, 7.73, 5.56], [2.62, 12.71, 5.25], [0.32, 5.02, 11.82], [13.19, 12.5, 11.97], [7.08, 12.31, 1.77], [1.77, 11.12, 12.1], [9.25, 11.23, 12.41], [10.24, 2.31, 9.79], [1.57, 5.76, 8.33], [13.27, 1.22, 10.58], [12.81, 5.44, 9.45], [6.73, 1.35, 2.35], [10.34, 13.07, 0.36], [10.93, 3.14, 6.06], [11.22, 6.98, 10.49], [10.08, 5.28, 12.01], [2.33, 1.16, 10.28], [3.74, 13.38, 7.55], [7.51, 2.01, 7.14], [9.62, 1.94, 0.14], [4.32, 2.57, 10.77], [10.45, 5.72, 1.0], [2.73, 2.75, 1.18], [3.33, 12.24, 10.51], [10.97, 4.11, 8.3], [6.32, 1.19, 11.13], [11.87, 10.59, 8.94], [4.27, 8.39, 9.38], [7.79, 2.48, 9.64], [3.18, 6.23, 2.71], [3.23, 10.51, 8.69], [4.4, 3.87, 7.02], [8.35, 7.11, 1.61], [1.05, 7.12, 1.64], [6.55, 10.7, 12.47], [12.63, 6.53, 0.08], [6.94, 11.12, 8.85], [11.51, 10.76, 11.42], [8.87, 5.64, 8.23], [5.78, 12.33, 10.74], [12.48, 8.54, 12.01], [7.18, 1.87, 13.36]], "Se": [[9.52, 12.78, 2.64], [6.33, 9.09, 10.41], [13.11, 2.79, 12.64], [3.93, 8.35, 3.87], [4.7, 10.09, 0.77], [2.05, 7.17, 6.37], [7.98, 13.25, 6.41], [1.24, 0.32, 3.54], [4.43, 12.31, 3.66], [11.23, 9.65, 4.0], [13.12, 8.78, 7.94], [7.33, 10.45, 3.55], [10.14, 13.38, 9.53], [10.29, 10.86, 7.17], [1.35, 10.66, 5.3], [5.23, 1.71, 6.33], [10.05, 9.66, 0.68], [1.54, 1.72, 7.9], [12.66, 12.91, 0.82], [9.53, 7.81, 9.02], [1.3, 3.66, 4.89], [3.28, 0.5, 0.32], [8.4, 7.38, 4.78], [12.12, 6.23, 3.88], [0.08, 12.25, 8.51], [11.63, 0.82, 6.06], [4.52, 2.5, 2.99], [1.3, 8.92, 11.21], [3.17, 7.17, 0.24], [5.02, 11.11, 7.15], [7.52, 7.48, 12.75], [5.71, 7.85, 7.5], [12.27, 2.66, 2.71], [0.65, 9.41, 2.06]], "Si": [[2.03, 3.77, 7.07], [7.68, 5.39, 11.88], [5.54, 5.26, 5.49], [4.13, 3.74, 12.84], [5.15, 4.73, 3.24], [1.15, 10.46, 7.52], [4.88, 4.45, 9.3], [7.87, 5.57, 6.01], [10.85, 3.03, 11.93], [6.43, 4.12, 13.37], [7.07, 5.02, 1.99], [2.74, 12.75, 2.19], [7.16, 4.8, 9.7], [8.18, 3.19, 3.11], [4.28, 7.17, 5.88], [3.38, 6.17, 9.93], [12.5, 4.1, 4.49], [8.6, 3.42, 5.43], [9.55, 10.42, 2.75], [10.09, 13.1, 7.27], [10.25, 3.43, 1.91], [2.75, 5.48, 12.12]]}}, "density": {"method": "The volume that VASP's r²SCAN+rVV10 gave after the learned potential's quench.", "known_error": "It was about 4% under the measured density in 32 chalcogenide glasses and films.", "g_per_cm3": 4.43}, "thermal_conductivity": {"method": "Calculated by the harmonic theory of Allen and Feldman, in r²SCAN+rVV10 without spin, by our plane-wave PAW DFT code. That relaxed the cell's atoms again at its volume, to 0.003 eV/Å, and found its force constants by perturbation theory, at 300 eV and Γ. They were interpolated to 4×4×4 wavevectors, with the long-ranged forces of the Born charges. A mode's diffusivity sums its couplings to the others by the heat flux, and we gave that sum's delta function a Gaussian's standard deviation of 0.55 meV, which is four spacings of the lower half of the modes. The modes have Bose–Einstein statistics, and the structure is frozen at every temperature. Anharmonicity, the long free paths of sound waves, any electrons' heat and a film's interfaces are left out.", "known_error": "It usually reads low, and it failed its check on changes. For about 35 chalcogenide glasses and films at room temperature, it gave a median of about 0.75 of the measured value, and 0.6 to 1.15 for eight in ten. Most bulk selenides read about 0.7, as did Ge₂Sb₂Te₅, the best-measured film, while one laboratory's films and two Te-rich glasses mostly read high. It followed the changes among bulk Ge–Ga–Se glasses, but among like tellurides it did worse than assuming none. Other temperatures are unchecked, and many such glasses soften or crystallise below 600 K.", "at_300_k_w_per_m_k": 0.255, "along_x_y_and_z_at_300_k_w_per_m_k": [0.265, 0.239, 0.26], "by_temperature_w_per_m_k": {"100 K": 0.212, "150 K": 0.236, "200 K": 0.246, "250 K": 0.252, "300 K": 0.255, "400 K": 0.258, "500 K": 0.26, "600 K": 0.26}}, "dielectric_response": {"method": "Perturbation theory in r²SCAN+rVV10 by our DFT code, on one shifted k-point, with the ions' part from the harmonic modes at Γ. One soft mode can dominate that part in a cell.", "known_error": "These weren't checked against measurements, and defect levels in a quenched cell's gap can inflate them. In 99 chalcogenide cells the electronic constant was a median 6% above that of a method in VASP, and the static one 9%. In this cell, the program warned that the k-points may be too few for this response.", "electronic_dielectric_constant": 13.7, "static_dielectric_constant": 18.6, "mean_born_charges_e": {"Ge": 1.0, "Se": -1.94, "Si": 0.99}}, "run_times": ["r²SCAN+rVV10 relaxation, perturbation theory with a field and Allen–Feldman sums in our DFT code (100 atoms): 737 s on 16 vCPUs (AMD EPYC)."]}